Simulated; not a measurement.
{"formula": "CaAs2O6", "space_group": "P6_3/mcm", "property": "phonon spectrum", "method": {"name": "harmonic phonons by finite displacements in r²SCAN", "program": "The DFT code for the forces and phonopy 4.13 for the interpolation, with our own scripts for the force constants and sums", "known_error": "In our tests of r²SCAN on insulators without moments, the highest optical frequency at Γ, without any longitudinal shift, was typically 1.3% from the measured one (91 crystals) and the entropy at 298 K 1.2% (62), with nine in ten within about 6 and 4%, but one soft polar mode was 30% too low."}, "notes": ["The force constants are from frozen waves at 4 distinct wavevectors, on a superlattice that is at least 9 Å across.", "The LO–TO splitting is from Born charges and ε∞ found by perturbation theory with r²SCAN.", "The optical frequencies at Γ are without the shift of the longitudinal modes.", "On a superlattice under 10 Å across the displacements may be off by 5% or more, since it has few of the long waves on which they rest.", "The sums over the modes are given whether or not the crystal survives to each temperature, and leave out anharmonicity and thermal expansion.", "An instability between the calculated wavevectors could be missed, as could a weak one to a uniform strain.", "The Debye temperature is that of a Debye spectrum with the same mean frequency, and can lie far from the usual one, which rests on the sound waves.", "The dispersion's lines are in the reciprocal axes of the conventional cell, and run from Γ up to the wave that doubles the primitive cell. A point with * is interpolated, which is least sure for the lowest branches, and can make a real mode imaginary. At ζ = 0 the longitudinal modes have their shift for that direction. On a superlattice under 10 Å across, a low mode with * can be off by half or more, as one was in our test of HfVGe.", "The remaining notes are on the crystal's structure and ground state.", "The gap in r²SCAN is typically 20 to 30% too narrow, by our tests."], "structure": {"cell": {"a": 4.831, "c": 10.293}, "sites": [["Ca", "2a", 0, 0, 0.25], ["As", "4d", "1/3", "2/3", 0], ["O", "12k", 0.3762, 0, 0.1]], "relaxed_in": "r²SCAN", "starting_structure": "a guess, made by putting other elements into another crystal's structure, and relaxing or resizing it with learned potentials"}, "values": {"has_imaginary_modes": false, "highest_frequency_cm-1": 787, "optical_frequencies_at_gamma_cm-1": [65, 65, 134, 178, 178, 198, 198, 208, 212, 220, 261, 261, 275, 275, 300, 338, 348, 356, 356, 367, 367, 377, 387, 412, 412, 416, 416, 511, 511, 523, 523, 532, 532, 549, 549, 600, 600, 607, 607, 643, 648, 668, 700, 703, 746, 748, 752, 752, 759, 759, 785], "highest_longitudinal_frequency_at_gamma_cm-1": 787, "frequencies_at_zone_boundary_cm-1": {"A": [44, 44, 44, 44, 93, 93, 188, 188, 188, 188, 210, 210, 268, 268, 268, 268, 284, 284, 357, 357, 362, 362, 362, 362, 383, 383, 414, 414, 414, 414, 515, 515, 515, 515, 542, 542, 542, 542, 603, 603, 603, 603, 645, 645, 702, 702, 747, 747, 756, 756, 756, 756, 786, 786], "M": [91, 100, 120, 143, 146, 158, 181, 186, 198, 206, 222, 224, 268, 270, 277, 280, 291, 291, 313, 314, 319, 332, 332, 340, 341, 356, 432, 447, 451, 462, 511, 511, 515, 519, 582, 590, 608, 611, 626, 627, 629, 649, 652, 665, 666, 694, 700, 731, 741, 744, 748, 752, 752, 770], "L": [101, 101, 130, 130, 146, 146, 188, 188, 206, 206, 217, 217, 274, 274, 277, 277, 284, 284, 316, 316, 323, 323, 337, 337, 349, 349, 439, 439, 457, 457, 512, 512, 516, 516, 586, 586, 618, 618, 628, 628, 639, 639, 642, 642, 686, 686, 716, 716, 744, 744, 747, 747, 764, 764]}, "dispersion_cm-1": {"(ζ, 0, 0)": {"ζ = 0": [0, 0, 0, 65, 65, 134, 178, 178, 197, 208, 212, 212, 220, 261, 261, 275, 275, 300, 338, 348, 356, 356, 367, 377, 387, 412, 412, 416, 416, 433, 511, 511, 523, 523, 532, 532, 549, 600, 600, 607, 607, 643, 648, 668, 700, 703, 746, 748, 748, 752, 752, 759, 759, 785], "ζ = 1/4*": [60, 77, 93, 114, 153, 155, 169, 185, 187, 201, 203, 215, 227, 247, 265, 275, 279, 283, 327, 331, 349, 354, 363, 365, 375, 384, 422, 430, 433, 450, 509, 519, 520, 531, 550, 559, 593, 595, 613, 615, 625, 643, 647, 650, 705, 706, 722, 732, 745, 747, 748, 752, 760, 775], "ζ = 1/2": [91, 100, 120, 143, 146, 158, 181, 186, 198, 206, 222, 224, 268, 270, 277, 280, 291, 291, 313, 314, 319, 332, 332, 340, 341, 356, 432, 447, 451, 462, 511, 511, 515, 519, 582, 590, 608, 611, 626, 627, 629, 649, 652, 665, 666, 694, 700, 731, 741, 744, 748, 752, 752, 770]}, "(ζ, ζ, 0)": {"ζ = 0": [0, 0, 0, 65, 65, 134, 178, 178, 197, 208, 212, 212, 220, 261, 261, 275, 275, 300, 338, 348, 356, 356, 367, 377, 387, 412, 412, 416, 416, 433, 511, 511, 523, 523, 532, 532, 549, 600, 600, 607, 607, 643, 648, 668, 700, 703, 746, 748, 748, 752, 752, 759, 759, 785], "ζ = 1/3*": [133, 133, 146, 146, 173, 173, 182, 185, 190, 190, 210, 227, 247, 255, 255, 271, 285, 285, 302, 302, 326, 326, 374, 375, 375, 378, 384, 384, 464, 477, 489, 490, 546, 548, 587, 587, 603, 603, 620, 620, 639, 648, 648, 682, 682, 689, 703, 703, 742, 742, 749, 749, 752, 773], "ζ = 1/2": [91, 100, 120, 143, 146, 158, 181, 186, 198, 206, 222, 224, 268, 270, 277, 280, 291, 291, 313, 314, 319, 332, 332, 340, 341, 356, 432, 447, 451, 462, 511, 511, 515, 519, 582, 590, 608, 611, 626, 627, 629, 649, 652, 665, 666, 694, 700, 731, 741, 744, 748, 752, 752, 770]}, "(0, 0, ζ)": {"ζ = 0": [0, 0, 0, 65, 65, 134, 178, 178, 197, 197, 208, 212, 261, 261, 274, 275, 275, 300, 338, 356, 356, 367, 367, 370, 377, 387, 412, 412, 416, 416, 511, 511, 523, 523, 532, 532, 549, 549, 600, 600, 607, 607, 643, 648, 700, 703, 746, 748, 752, 752, 759, 759, 785, 787], "ζ = 1/4*": [23, 23, 49, 59, 59, 123, 181, 181, 195, 195, 209, 211, 263, 263, 273, 273, 277, 294, 345, 358, 358, 365, 365, 366, 379, 386, 412, 412, 416, 416, 512, 512, 520, 520, 536, 536, 547, 547, 601, 601, 606, 606, 643, 647, 701, 703, 746, 747, 754, 754, 758, 758, 786, 787], "ζ = 1/2": [44, 44, 44, 44, 93, 93, 188, 188, 188, 188, 210, 210, 268, 268, 268, 268, 284, 284, 357, 357, 362, 362, 362, 362, 383, 383, 414, 414, 414, 414, 515, 515, 515, 515, 542, 542, 542, 542, 603, 603, 603, 603, 645, 645, 702, 702, 747, 747, 756, 756, 756, 756, 786, 786]}}, "density_of_states": {"bin_width_cm-1": 40, "percent_of_modes": [0, 1, 4, 4, 7, 6, 8, 4, 8, 5, 4, 3, 4, 5, 4, 8, 5, 6, 10, 3]}, "mean_frequency_cm-1": 437, "mean_frequency_by_element_cm-1": {"Ca": 210, "As": 323, "O": 513}, "debye_temperature_of_the_mean_frequency_K": 839, "widest_gap_cm-1": 12, "branch_groups": [{"branches": 30, "range_cm-1": [0, 477], "kinetic_energy_percent": {"O": 47, "As": 33, "Ca": 20}}, {"branches": 24, "range_cm-1": [489, 787], "kinetic_energy_percent": {"O": 91}}], "zero_point_energy_meV_per_atom": 81.3, "vibrational_free_energy_meV_per_atom": {"50 K": 81, "100 K": 80, "200 K": 74, "298 K": 62, "600 K": -8, "1000 K": -155}, "vibrational_entropy_J_per_K_mol_atoms": {"50 K": 0.6, "100 K": 2.9, "200 K": 8.9, "298 K": 14.9, "600 K": 29.0, "1000 K": 40.9}, "isochoric_heat_capacity_J_per_K_mol_atoms": {"50 K": 1.6, "100 K": 5.5, "200 K": 12.5, "298 K": 17.1, "600 K": 22.4, "1000 K": 24.0}, "isochoric_specific_heat_at_298_K_J_per_g_K": 0.539, "mean_on_site_force_constant_N_per_m": {"Ca": 117, "As": 611, "O": 283}, "rms_displacement_along_one_axis_at_298_K_Å": {"Ca": 0.078, "As": 0.06, "O": 0.075}, "rms_displacement_along_one_axis_at_0_K_Å": {"Ca": 0.047, "As": 0.032, "O": 0.052}, "rms_displacement_by_axis_at_298_K_Å": {"Ca": {"c": 0.071, "perpendicular to c": 0.081}, "As": {"c": 0.068, "perpendicular to c": 0.055}, "O": {"c": 0.079, "perpendicular to c": 0.073}}}, "ground_state": {"method": "r²SCAN", "program": "dft", "energy_above_hull_meV_per_atom": 6, "magnetic_order": "none"}, "notes_on_the_results": {"notes": ["The zone's boundary is listed only where a wave doubles the cell. The softest mode there has 55% of its kinetic energy on As and 36% on O, and moves the atoms mostly perpendicular to c.", "The remaining notes are on the crystal's structure and ground state.", "The crystal lies 6 meV per atom above another structure of this formula, one from the Materials Project in space group P-31m."]}, "run_times": {"this_property": ["r²SCAN single point (18 atoms, 144 k-points): 30 s on 4 vCPUs (Intel Xeon).", "r²SCAN single point, 27 runs: from 11 s (18 atoms, 144 k-points) to 63 s (36 atoms, 72 k-points) on 16 vCPUs, summing to 14 min.", "r²SCAN DFPT permittivity and Born charges with their ground state (18 atoms, 75 k-points, further k-points of its own for the field's response): 18 s on 16 vCPUs (Intel Xeon).", "phonopy, phonon spectrum and thermal properties from given force constants (18 atoms): 3 s on 4 vCPUs (AMD EPYC).", "phonopy, phonon density of states from given force constants (18 atoms): 2 s on 4 vCPUs (AMD EPYC).", "phonopy, phonon dispersion from given force constants (18 atoms): 1 s on 4 vCPUs (AMD EPYC).", "Together these used 3.9 vCPU-hours."]}}